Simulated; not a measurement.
{"formula": "Pb5Zr4TiO15", "space_group": "Cm", "property": "point defect", "of": {"defect": "Ti on Zr's site", "site": ["Zr", "2a", 0.4455, 0, 0.1115]}, "method": {"name": "r²SCAN supercell at one k-point, searched from several starting structures in PBEsol, corrected for its size, and set against HSE06's band edges", "program": "VASP 6.6.1, with our DFT code for the band edges and the permittivity, and pydefect 0.10.1 for the correction", "known_error": "This sort of defect wasn't checked systematically, but donors' levels deeper than 0.1 eV were 0.4 eV from measured ones on average, and anion vacancies' 0.6 eV; formation energies were 0.5 eV off for Schottky and Frenkel pairs, nearly all in halides, and a like calculation of neutral oxygen vacancies was 0.8 eV off."}, "notes": ["The band edges are HSE06's, by our DFT code, 4.0 eV apart. Aligned by the mean electrostatic potential, HSE06's valence-band top lies 0.44 eV below r²SCAN's, and its conduction-band bottom 0.24 eV above r²SCAN's, whose gap is 3.31 eV with the supercell's settings. These values leave out spin–orbit coupling, which narrows the ground state's gap by 0.20 eV. Unless it is said below, a deep level stays put while those edges move, so its depth changes by that edge's shift.", "An electron that might trap itself beside it wasn't sought. This Ti has no valence electron left to give once the defect's charge is 0, so at +2 the further holes are on the host's atoms. Only the nearest neighbours are listed, so longer bonds may be left out.", "The remaining notes are on the crystal's structure and ground state.", "In a wide-gap oxide of Ti, V, Nb, Ta, Mo or W, the gap in r²SCAN is typically 0 to 15% below the measured edge of absorption, by our tests.", "With spin–orbit coupling a gap in r²SCAN is usually too narrow, so it needn't be nearer the real one than the gap without."], "caution": "Some of these results are doubtful; see the notes after them.", "values": {"stable_charges": null, "transition_levels": null, "formation_energy_with_fermi_level_at_valence_band_top_eV": null, "formation_energy_with_fermi_level_in_mid_gap_eV": null}, "structure": {"cell": {"a": 5.959, "b": 5.865, "c": 20.567, "beta": 90.74}, "sites": [["Pb", "2a", 0, 0, 0], ["Pb", "2a", 0.0004, 0, 0.204], ["Pb", "2a", -0.0019, 0, 0.7963], ["Pb", "2a", -0.0017, 0, 0.408], ["Pb", "2a", 0.9945, 0, 0.5936], ["Zr", "2a", 0.4425, 0, 0.704], ["Zr", "2a", 0.4457, 0, 0.315], ["Zr", "2a", 0.4443, 0, 0.9077], ["Zr", "2a", 0.4455, 0, 0.1115], ["Ti", "2a", 0.468, 0, 0.5099], ["O", "2a", 0.3956, 0, 0.6049], ["O", "2a", 0.4003, 0, 0.0126], ["O", "2a", 0.4, 0, 0.421], ["O", "2a", 0.3993, 0, 0.8088], ["O", "2a", 0.402, 0, 0.2165], ["O", "4b", 0.1554, 0.2525, 0.5147], ["O", "4b", 0.1613, 0.2368, 0.7122], ["O", "4b", 0.1637, 0.2364, 0.1196], ["O", "4b", 0.1655, 0.2375, 0.3231], ["O", "4b", 0.1624, 0.2363, 0.9157]], "relaxed_in": "r²SCAN", "starting_structure": "a calculated one from the Materials Project"}, "ground_state": {"method": "r²SCAN", "program": "our DFT code", "energy_above_hull_meV_per_atom": 34, "magnetic_order": "none"}, "notes_on_the_results": {"notes": ["Charges from +4 to −2 were calculated, in a supercell of 125 atoms whose images lie 9.3 Å apart. There, at one mean-value k-point, away from Γ, VASP relaxed 24 defect structures with PBEsol, and then, with r²SCAN, the best at each charge that the defect held. A relaxation stops, often at its first step in the second functional, once it is predicted to gain under 4 meV more in the first or 8 meV in the second, and that gain is counted. One that runs out of steps may have up to 50 meV left. The size correction (after Kumagai and Oba) uses a static permittivity of 22 to 62 by axis. Of three sites it is on the one that is lowest at a charge of 0, by 0.03 and 0.04 eV in PBEsol. Its other charges were started only there, and on another site its levels may differ. Of the four sites that Zr has, only three were calculated.", "The defect's levels aren't settled, since at a charge of −2 a run didn't finish or didn't settle.", "The study goes on without counting those runs of the defect, so none of the numbers below is settled. That leaves no calculated state at a charge of −2, though one there may be stable. It may lie far lower, so any formation energy below may be far too high, and any charge beyond those that were calculated is a guess. As the Fermi level rises through the gap, the defect's charge goes from +2 to 0. (+2/0) lies 0.27 eV above the valence-band top and 3.72 eV below the conduction-band bottom. It takes more than one electron at once (negative U), and there the charge +1 lies 0.13 eV higher with its hole self-trapped (and its self-interaction taken out).", "At a charge of 0, it has 6 O at 1.86 to 2.19 Å, where Zr had 6 O at 2.03 to 2.19 Å. At a charge of +2, it has 6 O at 1.81 to 2.24 Å, where Zr had 6 O at 2.03 to 2.19 Å, and lies 0.4 Å off the site, and one O atom has moved 1.4 Å off its site, and two O have formed a bond of 1.50 Å.", "Formation energy, not settled: 0.12 eV with the Fermi level in mid-gap (−0.43 eV at the valence-band top and 0.12 eV at the conduction-band bottom), under the conditions of growth that favour the defect most, with chemical potentials, counted from the elements at 0 K, of −8.02 eV for Ti and −9.03 eV for Zr, in equilibrium with solid PbO from the Materials Project, solid ZrO₂ from the Materials Project and solid PbTiO₃ from the Materials Project. Where the energy is below zero, the defect would form until it had moved the Fermi level. These energies put the crystal 34 meV per atom above its competing phases of other formulas, so it is taken as level with them, which narrows the chemical potentials' range or fixes them.", "At a charge of −2 at least one starting structure didn't settle, or rearranged the whole cell, and is left out. Where Ti has a partly filled d or f shell, its levels are less sure, since r²SCAN misplaces such a shell. That near the valence-band top, and at so high a charge, (+2/0) may not lie in the gap at all, given the error of the correction for the cell's size.", "These further numbers aren't settled. A state at a charge of +3 isn't counted, since this method can't put a further, loosely held hole on the same footing as the trapped first one. If it is counted, then by r²SCAN's own states, at +4, +3, +2 and 0, without the trapped one, (+3/0) lies 0.33 eV above the valence-band top. The distortion that traps the hole costs 0.99 eV, so that its light would peak at 2.87 eV."]}, "run_times": {"this_property": ["Our DFT code, r²SCAN single point (25 atoms, 32 k-points): 38 s on 4 vCPUs (Intel Xeon Platinum 8259CL).", "Our DFT code, HSE06 single point with band energies (25 atoms, 25 k-points, bands at 4 k-points): 3.2 min on 16 vCPUs (AMD EPYC).", "Our DFT code, r²SCAN single point with band energies (25 atoms, 50 k-points, bands at 4 k-points): 32 s on 4 vCPUs (Intel Xeon 6975P-C).", "Our DFT code, r²SCAN DFPT Γ-point phonons, permittivity and Born charges with their ground state (25 atoms, 32 k-points, further k-points of its own for the field's response): 6.8 min on 4 vCPUs (Intel Xeon 6975P-C).", "pydefect, finite-size charge corrections, 26 runs: 2 to 15 s each on 4 vCPUs, summing to 1.8 min.", "Its runs, timed or not, include those on the perfect crystal, and any on an element, but not those behind its hull of competing phases."]}}